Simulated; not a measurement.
{"formula": "C20H15NO", "space_group": "P-1", "property": "relaxed structure and formation energy", "method": {"name": "r²SCAN+rVV10", "program": "dft", "known_error": "On molecular and organic crystals with hydrogen in our tests, none with a Hubbard U, it put 14 formation energies 0.1 eV per atom below their measured enthalpies, and made volumes 5% too small, on average. Its competing phases and elements may have used any of our builds. Put on one zero, their energies agreed within 0.13 meV per atom in nine of ten, but about one magnetic run in fifty ended in another state."}, "notes": ["The hull is built from a list of measured and predicted phases of these elements, in the same method. Most of those were relaxed by a learned potential and then loosely by DFT, which in a few left the potential's cell as it was.", "The formation energy leaves out zero-point energy, which matters with so much hydrogen.", "The cohesive energy is relative to free atoms, and not to free molecules.", "An organic compound can lie far above the hull and still keep, since its bonds change only over high barriers.", "The groups are judged by their atoms' distances, and leave out bonds to metals.", "A label such as C1 counts that element's sites, in the structure's order.", "The formation energy is relative to graphite, H₂ molecules, O₂ molecules and N₂ molecules.", "Our list of phases has no other structure of this formula, so none was compared.", "In a crystal of molecules, the gap in r²SCAN+rVV10 was typically 35 to 45% narrower than by G₀W₀ in our tests."], "structure": {"cell": {"a": 7.019, "b": 8.848, "c": 11.745, "alpha": 88.68, "beta": 81.2, "gamma": 68.47}, "sites": [["C", "2i", 0.0153, 0.1894, 0.1995], ["C", "2i", 0.0232, 0.8019, 0.3168], ["C", "2i", 0.03, 0.0329, 0.6645], ["C", "2i", 0.0428, 0.0286, 0.2324], ["C", "2i", 0.0936, 0.6571, 0.6095], ["C", "2i", 0.099, 0.2118, 0.0905], ["C", "2i", 0.1116, 0.6662, 0.7259], ["C", "2i", 0.1297, 0.7527, 0.2027], ["C", "2i", 0.1456, 0.8966, 0.1494], ["C", "2i", 0.1752, 0.5907, 0.1622], ["C", "2i", 0.2148, 0.5188, 0.5418], ["C", "2i", 0.2376, 0.9235, 0.0397], ["C", "2i", 0.2569, 0.5338, 0.7715], ["C", "2i", 0.2935, 0.1197, 0.9065], ["C", "2i", 0.3598, 0.8011, 0.9559], ["C", "2i", 0.3581, 0.386, 0.5872], ["C", "2i", 0.3787, 0.3968, 0.7027], ["C", "2i", 0.4073, 0.0012, 0.8253], ["C", "2i", 0.444, 0.8377, 0.8511], ["C", "2i", 0.4833, 0.2347, 0.515], ["H", "2i", 0.0177, 0.2414, 0.4275], ["H", "2i", 0.0178, 0.2801, 0.6235], ["H", "2i", 0.0891, 0.3302, 0.0596], ["H", "2i", 0.1162, 0.9624, 0.587], ["H", "2i", 0.1383, 0.5143, 0.2321], ["H", "2i", 0.1992, 0.5135, 0.4517], ["H", "2i", 0.2617, 0.2476, 0.8943], ["H", "2i", 0.2755, 0.5395, 0.8612], ["H", "2i", 0.3842, 0.6771, 0.9787], ["H", "2i", 0.3766, 0.8348, 0.4491], ["H", "2i", 0.394, 0.1563, 0.5124], ["H", "2i", 0.469, 0.0351, 0.7428], ["H", "2i", 0.4951, 0.2976, 0.7387], ["H", "2i", 0.4617, 0.259, 0.2114], ["H", "2i", 0.5293, 0.2627, 0.4264], ["O", "2i", 0.241, 0.5295, 0.0636], ["N", "2i", 0.21, 0.084, 0.0129]], "relaxed_in": "r²SCAN+rVV10", "before_relaxation": {"source": "a measured one from the Crystallography Open Database", "space_group": "P-1", "cell": {"a": 7.291, "b": 8.963, "c": 12.016, "alpha": 88.48, "beta": 81.4, "gamma": 67.82}, "sites": [["C", "2i", 0.0107, 0.1925, 0.1986], ["C", "2i", 0.0207, 0.8091, 0.3129], ["C", "2i", 0.0347, 0.0279, 0.6697], ["C", "2i", 0.0375, 0.0331, 0.2311], ["C", "2i", 0.0899, 0.6538, 0.616], ["C", "2i", 0.0952, 0.2138, 0.0935], ["C", "2i", 0.1131, 0.6629, 0.7281], ["C", "2i", 0.1259, 0.7598, 0.2038], ["C", "2i", 0.1376, 0.9016, 0.1509], ["C", "2i", 0.1746, 0.5974, 0.1647], ["C", "2i", 0.2081, 0.5176, 0.5498], ["C", "2i", 0.2318, 0.9275, 0.0441], ["C", "2i", 0.2588, 0.5338, 0.7704], ["C", "2i", 0.2898, 0.1204, 0.9143], ["C", "2i", 0.3506, 0.8056, 0.9626], ["C", "2i", 0.3521, 0.3882, 0.5912], ["C", "2i", 0.3771, 0.3995, 0.7029], ["C", "2i", 0.3995, 0.0027, 0.8372], ["C", "2i", 0.4343, 0.8409, 0.8619], ["C", "2i", 0.4785, 0.2401, 0.5186], ["H", "2i", 0.0053, 0.2606, 0.4146], ["H", "2i", 0.0075, 0.2594, 0.6338], ["H", "2i", 0.0799, 0.3176, 0.0716], ["H", "2i", 0.1069, 0.9685, 0.6043], ["H", "2i", 0.1522, 0.5286, 0.2196], ["H", "2i", 0.1897, 0.5133, 0.4752], ["H", "2i", 0.2711, 0.2268, 0.8982], ["H", "2i", 0.2771, 0.5379, 0.8451], ["H", "2i", 0.3721, 0.6986, 0.9782], ["H", "2i", 0.3932, 0.8088, 0.4568], ["H", "2i", 0.4128, 0.1648, 0.5245], ["H", "2i", 0.4525, 0.0283, 0.7674], ["H", "2i", 0.4751, 0.3151, 0.7326], ["H", "2i", 0.486, 0.2411, 0.1903], ["H", "2i", 0.4965, 0.27, 0.4416], ["O", "2i", 0.2411, 0.5357, 0.07], ["N", "2i", 0.2035, 0.0855, 0.018]]}}, "values": {"formation_energy_eV_per_atom": -0.023, "energy_above_hull_meV_per_atom": 191, "cohesive_energy_eV_per_atom": 5.34, "band_gap_eV": 2.24, "gap_is_direct": true, "least_direct_gap_eV": 2.24, "density_g_per_cm3": 1.41, "volume_Å3_per_atom": 9.05, "magnetic_order": "none", "covalent_groups_of_non_metals_per_formula_unit": {"C20H15NO": 1}, "dimensions_of_bonding": 0, "is_polar": false, "nearest_neighbours_Å": {"C–H": 1.08, "C–O": 1.24, "C–C": 1.36, "C–N": 1.38}, "neighbours": {"C1, C4, C7, C8, C9 and C16": "3 C at 1.37 to 1.50 Å", "C2, C3, C5, C11, C13, C15, C17, C18 and C19": "1 H at 1.08 to 1.09 Å and 2 C at 1.36 to 1.42 Å (C–C–C 107 to 121°)", "C6 and C14": "1 H at 1.08 Å, 1 C at 1.36 to 1.37 Å and 1 N at 1.38 Å (C–C–N 122°)", "C10": "1 H at 1.11 Å, 1 O at 1.24 Å and 1 C at 1.43 Å (O–C–C 130°)", "C12": "1 N at 1.40 Å and 2 C at 1.41 Å", "C20": "3 H (2 at 1.09 and 1 at 1.10 Å) and 1 C at 1.50 Å", "H1, H2, H3, H4, H5, H6, H7, H8, H9, H10, H11, H12, H13, H14 and H15": "1 C at 1.08 to 1.11 Å", "O": "1 C at 1.24 Å", "N": "3 C (2 at 1.38 and 1 at 1.40 Å)"}, "lowest_mixture_of_other_formulas": [{"formula": "C", "share_of_atoms": 0.473}, {"formula": "CH4", "space_group": "I-43m", "share_of_atoms": 0.338, "formation_energy_eV_per_atom": -0.258, "structure_is_from": "the Materials Project"}, {"formula": "NH3·H2O", "space_group": "Pbca", "share_of_atoms": 0.189, "formation_energy_eV_per_atom": -0.675}], "energy_above_that_mixture_meV_per_atom": 191}, "measured": ["Measured at 295 K: a = 7.291 Å, b = 8.963 Å, c = 12.016 Å, α = 88.48°, β = 81.40° and γ = 67.82° (Rybakov et al., Acta Crystallographica E, 2010; COD 2228078). The relaxed volume is 6.8% smaller. In the measured cell, the relaxed fractional coordinates put every atom but H within 0.15 Å of its measured place, and every H within 0.32 Å. A measured place of H is often rough, above all where it was found with X-rays, which hardly see H and put it too near the atom that it is bonded to."], "notes_on_the_results": {"notes": ["DFT reaches this structure both by itself and after a learned potential has taken the relaxation's first steps. No distortion of lower symmetry was looked for, except any that an order of spins or orbitals brings, so the crystal may be unstable against one.", "Its volume ends 7% smaller than in the measured structure from which it began. The calculation leaves out thermal and zero-point expansion.", "The strongest bonds, judged by their lengths, form separate C₂₀H₁₅ON groups, and the shortest contact between those is H–H at 2.17 Å. Between atoms other than H it is C–O at 3.21 Å.", "No moments survive from a start with parallel spins.", "The band gap is direct, at the zone-boundary point k = (0.5, 0.5, 0.5). Here k is in the reciprocal axes of the conventional cell."]}, "run_times": {"relaxation_and_ground_state": ["The learned potential PET-MAD, first guess at the structure, which DFT may not use (74 atoms): 79 s on 4 vCPUs (AMD EPYC).", "r²SCAN+rVV10 single point, 2 runs (74 atoms, 18 k-points, spin-polarised): 25 to 31 s each on 16 vCPUs (Intel Xeon).", "r²SCAN+rVV10 relaxation, 5 runs (74 atoms): from 7 s (18 k-points, 2 steps) to 28 s (72 k-points, 2 steps) on 16 vCPUs, summing to 93 s.", "r²SCAN+rVV10 single point with band energies, 3 runs (74 atoms, 18 k-points): from 9 s (bands at 24 k-points) to 27 s (bands at 94 k-points) on 16 vCPUs, summing to 52 s.", "Together these used 59 vCPU-minutes."]}}